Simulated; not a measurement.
{"formula": "V5Mo4Co", "space_group": "P4/mmm", "property": "Bader charges", "method": {"name": "r²SCAN, with Bader's analysis of the density", "program": "our DFT code", "known_error": "In our tests on over 100 crystals, our DFT code's and VASP's mean charges of an element differed by 0.01 e in the median, and by about 0.3 e at most, in perchlorates, where our DFT code's match a calculation with all the electrons."}, "notes": ["Sites are numbered by element in the order of the structure's list, and are given only where an element's atoms differ by 0.05 e or more.", "A Bader charge is not an oxidation state: in a salt it's usually smaller, and in an alloy it also counts how the atoms share the space.", "Our own script averages the atoms' charges, and gives any maximum of the density on a bond between two like atoms of a non-metal or metalloid to those atoms.", "Electrons between the atoms, as in an electride, count as an atom's unless the density has a maximum there.", "The remaining notes are on the crystal's structure and ground state.", "r²SCAN puts the magnetic metals Cr, Fe and Co too low in energy beside many of their compounds, so one that has been made can seem unstable, most of all where that element is among its competing phases.", "r²SCAN can give a metal moments that are too large, or that the real one lacks, and can choose the wrong order."], "caution": "The crystal's structure or ground state is in some doubt; see the notes after the results.", "structure": {"cell": {"a": 3.04, "c": 15.01}, "sites": [["V", "1a", 0, 0, 0], ["V", "2g", 0, 0, 0.2053], ["V", "2g", 0, 0, 0.4064], ["Mo", "2h", 0.5, 0.5, 0.102], ["Mo", "2h", 0.5, 0.5, 0.307], ["Co", "1d", 0.5, 0.5, 0.5]], "relaxed_in": "r²SCAN", "starting_structure": "a calculated one from the Alexandria database"}, "values": {"mean_charges_e": {"V": 0.7, "Mo": -0.64, "Co": -0.93}, "charges_of_unlike_sites_e": {"V1": 0.64, "V2": 0.65, "V3": 0.77}, "mean_basin_volumes_Å3": {"V": 10.6, "Mo": 17.6, "Co": 15.0}}, "ground_state": {"method": "r²SCAN", "program": "our DFT code", "energy_above_hull_meV_per_atom": 36, "magnetic_order": "ferromagnetic", "kind_of_order_is_decided_in_this_method": false}, "notes_on_the_results": {"notes": ["The remaining notes are on the crystal's structure and ground state.", "The magnetic order is undecided, since the lowest states are too close to rank with confidence."]}, "run_times": {"this_property": ["Our DFT code, r²SCAN single point with Bader charges (10 atoms, 1,024 k-points, spin-polarised): 86 s on 16 vCPUs (Intel Xeon)."]}}